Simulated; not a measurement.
{"formula": "TiPd5Si", "space_group": "P4/mmm", "property": "band gap", "method": {"name": "HSE06, without phonons or spin–orbit coupling", "program": "dft", "known_error": "In our tests HSE06 closed several narrow gaps, of up to 0.3 eV, and an optical one of 0.75 eV. A zero can also be false where the real crystal has a lower symmetry."}, "caution": "Some of these results are doubtful; see the notes after them.", "values": {"band_gap_eV": 0.0}, "structure": {"cell": {"a": 3.927, "c": 6.777}, "sites": [["Ti", "1a", 0, 0, 0], ["Pd", "1c", 0.5, 0.5, 0], ["Pd", "4i", 0, 0.5, 0.2861], ["Si", "1d", 0.5, 0.5, 0.5]], "relaxed_in": "r²SCAN", "starting_structure": "a calculated one from the Alexandria database"}, "ground_state": {"method": "r²SCAN", "program": "dft", "energy_above_hull_meV_per_atom": 0, "band_gap_eV": 0.0, "magnetic_order": "antiferromagnetic", "kind_of_order_is_decided_in_this_method": false}, "notes_on_the_results": {"notes": ["HSE06 loses the moments that r²SCAN has, so its result is for a state without any.", "The remaining notes are on the crystal's structure and ground state.", "The magnetic order is undecided, since the lowest states are too close to rank with confidence. DFT often gives a metal weak moments that the real one lacks, so this one's may not be real."]}, "run_times": {"this_property": ["HSE06 single point with band energies (14 atoms, 64 k-points, bands at 8 k-points, spin-polarised): 7.4 min on 16 vCPUs (AMD EPYC)."]}}